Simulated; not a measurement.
{"formula": "CuScSnTe3", "space_group": "P2_1/m", "property": "refractive index and optical absorption", "method": {"name": "r²SCAN+rVV10 by independent particles, moved to HSE06's gap, without excitons, local fields, phonons or spin–orbit coupling", "program": "dft", "known_error": "In our tests on 54 crystals with direct gaps over 1.2 eV, it missed the refractive index measured below the gap by 3% on average, while Abbe numbers were about a quarter too high, and absorption near the edge was often only half the measured."}, "notes": ["If p, d or f levels of Te form a band edge, spin–orbit coupling mixes them, which can brighten a weak or forbidden transition, though not one that parity forbids, and can shrink the spread between polarisations.", "The onsets share the error of HSE06's gap. In our tests on 80 compounds of Cu or Ag, HSE06 missed the measured gap by 0.35 eV on average, and was usually too narrow.", "Coordinates of k are in the reciprocal axes of the conventional cell.", "The remaining notes are on the crystal's structure and ground state.", "r²SCAN+rVV10 puts Cu's and Ag's filled d levels too high, so such a compound's gap is typically 0.6 to 1.1 eV too narrow, and can close."], "caution": "Some of these results are doubtful; see the notes after them.", "structure": {"cell": {"a": 8.662, "b": 4.145, "c": 9.402, "beta": 105.02}, "sites": [["Cu", "2e", 0.0739, 0.25, 0.0756], ["Sc", "2e", 0.6778, 0.25, 0.6681], ["Sn", "2e", 0.1934, 0.25, 0.7435], ["Te", "2e", 0.0972, 0.25, 0.3642], ["Te", "2e", 0.5649, 0.25, 0.3436], ["Te", "2e", 0.7585, 0.25, 0.9845]], "relaxed_in": "r²SCAN+rVV10", "starting_structure": "a calculated one from the Alexandria database"}, "values": {"refractive_index_at_long_wavelengths": 3.82, "electronic_permittivity": 14.6, "refractive_index_at_589_nm": 5.32, "refractive_index_at_589_nm_by_polarisation": {"at 8° from c": 5.32, "nearly perpendicular to the bc plane": 5.05, "along b": 5.67}, "birefringence_at_long_wavelengths": 0.305, "birefringence_at_589_nm": 0.618, "abbe_number": null, "onset_of_direct_absorption_at_1_per_μm_eV": 1.65, "onset_above_band_gap_eV": 0.74, "onset_of_direct_absorption_at_10_per_μm_eV": 1.94, "direct_absorption_at_589_nm_per_μm": 41, "efficiency_of_an_ideal_solar_cell_0.5_μm_thick_by_direct_absorption_percent": 15.3}, "ground_state": {"method": "r²SCAN+rVV10", "program": "dft", "energy_above_hull_meV_per_atom": 50, "magnetic_order": "none"}, "notes_on_the_results": {"notes": ["Every transition is moved up by 0.50 eV, which makes the least direct gap 1.38 eV, as in HSE06. The band gap in HSE06 is 0.91 eV, and without phonons nothing is absorbed between the two.", "The transition across r²SCAN+rVV10's least direct gap, at a point near k = (0, 0, 0.2), is weak: its Kane energy 2|p|²/m is 0.03 eV, as a mean over polarisations. The first transition at that point whose mean Kane energy is 1 eV or more lies 0.94 eV higher.", "Some polarisation reaches 1 per μm at 1.54 eV, and at 1.75 eV all of them do, a spread of 0.21 eV. The first polarisation lies at 39° from c and the last at 5° from a, 61° apart.", "Up to 8 eV, the mean ε₂, smoothed by 0.1 eV, has a peak of 22 at 2.6 eV.", "Light of 589 nm lies above the direct gap, so the index there is the real part of a complex one, which we haven't tested and which can change fast with the wavelength. The mean index doesn't rise from 656 nm to 486, where it is 5.45 and 4.68, so it has no Abbe number.", "Sunlight (AM1.5G) offers 52.1 mA/cm² above the band gap of 0.91 eV, of which a film 500 nm thick on a mirror, with no reflection at its front, absorbs 27.3 by direct transitions. With only the radiative loss of a perfect absorber with that gap, a film's efficiency would be 15.3%. With so indirect a gap a real film also absorbs with a phonon's help, as silicon does, and could be far more efficient.", "Spin–orbit coupling, which is left out, narrows the least direct gap by 0.08 eV, and may move the onsets by as much."]}, "run_times": {"this_property": ["HSE06 single point with band energies (12 atoms, 48 k-points, bands at 7 k-points): 72 s on 16 vCPUs (Intel Xeon).", "HSE06 single point (12 atoms, 48 k-points): 48 s on 16 vCPUs (Intel Xeon).", "r²SCAN+rVV10 single point with independent-particle optics (12 atoms, 100 k-points, 50-point k-mesh for the optics, 161 bands, k·p interpolation between the k-points): 44 s on 16 vCPUs (Intel Xeon).", "r²SCAN+rVV10 single point with independent-particle optics (12 atoms, 100 k-points, 1 k-point for the optics, 29 empty bands): 31 s on 16 vCPUs (Intel Xeon).", "Together these used 52 vCPU-minutes."]}}